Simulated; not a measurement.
{"formula": "Sr2GaO3Br", "space_group": "P4/nmm", "property": "relaxed structure and formation energy", "method": {"name": "r²SCAN+rVV10", "program": "dft", "known_error": "On layered crystals in our tests, it missed measured formation enthalpies by 0.08 eV per atom and volumes by 1.9% on average. Its competing phases and elements may have used any of our builds. Put on one zero, their energies agreed within 0.13 meV per atom in nine of ten, but about one magnetic run in fifty ended in another state."}, "notes": ["A learned potential took the relaxation's first steps, and DFT finished it. No distortion of lower symmetry was looked for, except any that an order of spins or orbitals brings, so the crystal may be unstable against one.", "The hull is built from a list of measured and predicted phases of these elements, in the same method. Most of those were relaxed by a learned potential and then loosely by DFT, which in a few left the potential's cell as it was.", "A label such as Sr1 counts that element's sites, in the structure's order.", "Our list of phases has no other structure of this formula, so none was compared.", "The gap in r²SCAN+rVV10 is typically 20 to 30% too narrow, by our tests."], "values": {"formation_energy_eV_per_atom": -2.695, "energy_above_hull_meV_per_atom": 0, "cohesive_energy_eV_per_atom": 5.12, "band_gap_eV": 3.01, "gap_is_direct": false, "least_direct_gap_eV": 3.57, "density_g_per_cm3": 5.35, "volume_Å3_per_atom": 16.53, "magnetic_order": "none", "dimensions_of_bonding": 2, "is_polar": false, "nearest_neighbours_Å": {"Ga–O": 1.87, "Sr–O": 2.44, "Sr–Br": 3.09}, "neighbours": {"Sr1": "9 O (1 at 2.44, 4 at 2.75 and 4 at 2.76 Å)", "Sr2": "4 O at 2.53 Å and 4 Br at 3.09 Å [SrO₄Br₄ square antiprism]", "Ga": "5 O (1 at 1.87 and 4 at 1.97 Å) [GaO₅ square pyramid]", "O1": "1 Ga at 1.87 Å and 5 Sr (1 at 2.44 and 4 at 2.76 Å)", "O2": "2 Ga at 1.97 Å (159° apart) and 4 Sr (2 at 2.53 and 2 at 2.75 Å)", "Br": "4 Sr at 3.09 Å"}, "shortest_distances_of_other_pairs_Å": {"Sr–Ga": 3.17, "Sr–Sr": 3.58, "Ga–Ga": 3.88}, "lowest_mixture_of_other_formulas": [{"formula": "Sr3Ga2O5Br2", "space_group": "P2_12_12_1", "share_of_atoms": 0.857, "formation_energy_eV_per_atom": -2.621, "structure_is_by_analogy": true}, {"formula": "SrO", "space_group": "Fm-3m", "share_of_atoms": 0.143, "formation_energy_eV_per_atom": -3.043, "structure_is_from": "the Materials Project"}], "energy_above_that_mixture_meV_per_atom": -14}, "structure": {"origin_choice": 2, "cell": {"a": 3.88, "c": 15.373}, "sites": [["Sr", "2c", 0.25, 0.25, 0.0883], ["Sr", "2c", 0.25, 0.25, 0.321], ["Ga", "2c", 0.25, 0.25, 0.8084], ["O", "2c", 0.25, 0.25, 0.9299], ["O", "4f", 0.75, 0.25, 0.215], ["Br", "2c", 0.25, 0.25, 0.5863]], "relaxed_in": "r²SCAN+rVV10", "before_relaxation": {"source": "a calculated one, made by putting other elements into a structure from the Materials Project or the Crystallography Open Database and relaxing it with the learned potential PET-OMat", "space_group": "P4/nmm", "origin_choice": 2, "cell": {"a": 3.945, "c": 15.763}, "sites": [["Sr", "2c", 0.25, 0.25, 0.0872], ["Sr", "2c", 0.25, 0.25, 0.3162], ["Ga", "2c", 0.25, 0.25, 0.8115], ["O", "2c", 0.25, 0.25, 0.9315], ["O", "4f", 0.75, 0.25, 0.2122], ["Br", "2c", 0.25, 0.25, 0.592]]}}, "notes_on_the_results": {"notes": ["Through its 9 O, Sr1 shares faces with 5 Sr and 4 Ga, edges with 4 Sr, and corners with 8 Sr and 1 Ga. Through its 4 O and 4 Br, Sr2 shares faces with 5 Sr, edges with 4 Ga, and corners with 8 Sr. Through its 5 O, Ga shares faces with 4 Sr, edges with 4 Sr, and corners with 1 Sr and 4 Ga (Ga–O–Ga 159°).", "The strongest bonds, judged by their lengths, form layers, and the shortest contact between those is Br–Br at 3.82 Å.", "The formation energy is relative to fcc Sr (ferromagnetic in r²SCAN+rVV10, unlike the real metal; the moments lower that metal by about 8 meV per Sr atom), α-Ga, O₂ molecules and solid Br₂.", "The relaxed crystal is itself among the listed phases, one from OQMD.", "No moments survive from a start with parallel spins.", "The band gap is indirect, from M to Γ. The least direct gap lies at Γ."]}, "run_times": {"relaxation_and_ground_state": ["The learned potential PET-MAD, first guess at the structure, which DFT may not use (14 atoms): 13 s on 4 vCPUs (AMD EPYC).", "r²SCAN+rVV10 single point (14 atoms, 36 k-points, spin-polarised): 34 s on 4 vCPUs (Intel Xeon).", "r²SCAN+rVV10 relaxation (14 atoms, 36 k-points, 6 steps): 15 s on 4 vCPUs (Intel Xeon).", "r²SCAN+rVV10 relaxation (14 atoms, 196 k-points, 2 steps): 10 s on 16 vCPUs (Intel Xeon).", "r²SCAN+rVV10 single point with band energies, 2 runs (14 atoms, 36 k-points): 20 s (bands at 6 k-points) and 35 s (bands at 41 k-points) on 4 vCPUs (Intel Xeon).", "Together these used 10 vCPU-minutes."]}}